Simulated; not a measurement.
{"property": "adsorption energy beyond DFT", "adsorbate": "AcOH", "adsorbate_name": "acetic acid", "adsorbate_formula": "C2H4O2", "surface": "α-quartz SiO₂(0001) with 9.7 geminal silanols per nm²", "series": ["Adsorption of the carboxylic acids, RCOOH, on α-quartz SiO₂(0001) with 9.7 geminal silanols per nm², changing the group R", "Adsorption of AcOH on hydroxylated SiO₂, changing its form and face", "Adsorption of AcOH on α-quartz SiO₂(0001), changing how the surface is ended"], "definition": "The energy of the slab with one adsorbate, less those of the relaxed clean slab and the free adsorbate, so that a negative one means binding. It has no zero-point, thermal or spin–orbit term.", "slab": "The slab was cut from the bulk crystal, with five planes of Si. Its lowest layers are held at the bulk's places, and their cut bonds are capped with OH. Its top was annealed with the learned potential PET-MAD-S 1.6, and r²SCAN+rVV10 then chose among several forms. Its cell has 35 Si, 84 O and 28 H, and one adsorbate on one side, which is 0.70 per nm².", "structures": "A value beyond DFT is from single points on r²SCAN+rVV10's lattice and structures, and not at its own minimum. The structure with the adsorbate is the lowest found in which it stays whole, from poses that learned potentials proposed. No atom of it is within bonding distance of the surface. It donates 1 hydrogen bond and accepts 2 hydrogen bonds.", "methods": {"RPA": "Exact exchange and the RPA's correlation on PBEsol's orbitals, with PAW, cutoffs of 570 eV for the orbitals and 200 eV for the response, and the DFT code's own corrections for that cutoff and for the mesh. It takes the whole slab, without spin, in a cell 24 Å high, with the Γ point, and the free adsorbate in a box. rSE adds renormalised single excitations.", "CCSD(T)-corrected": "The slab's value in RPA+rSE, plus CCSD(T)'s less RPA+rSE's on the slab's atoms that lie round the adsorbate, which are cut alike from the clean slab. With H on their 11 cut bonds they make a cluster of 4 separate pieces, H8O6Si3, H4O2Si, H4OSi and H2O. CCSD(T) is MP2, extrapolated from triple- and quadruple-zeta sets with half of the counterpoise correction, plus its difference from MP2 in the smaller set, with frozen cores, frozen natural orbitals and a tolerance of 1 meV. The sets are correlation-consistent, with diffuse functions on O. The cluster's RPA is extrapolated like its MP2, and its functionals take the larger set.", "the functionals": "Plane-wave PAW DFT, with a dipole correction and Gaussian smearing of 0.01 eV, extrapolated to none. r²SCAN+rVV10 relaxed the slabs at a cutoff of 570 eV with the Γ point. rev-vdW-DF2, RPBE-D3, HSE06-D3 and ωB97M-V are self-consistent single points on those structures, at 510 eV (570 for ωB97M-V). D3 is the dftd3 library's, with zero damping for RPBE and Becke–Johnson damping for HSE06. The free adsorbate is in a box, at Γ. The DFT code's cutoffs are the middle of a smooth edge, and its single points have its search for lower electronic states. The slab's runs have no spin, and that with the adsorbate was tested for a magnetic state."}, "known_errors": {"beyond DFT": "Against 14 measured energies of small molecules on hydroxylated silica, CCSD(T)-corrected erred by 0.43 eV (79%) on average, nearly all by binding too strongly, which missed our marks; r²SCAN+rVV10 erred by 0.51 eV (95%) in the same cases. All but one set a powder against the best site of one patch of glass, which is a hollow or a strained Si. In tests of convergence alone, a finer mesh or a higher response cutoff moved the RPA by 0.01 eV (1%) on average. A larger cluster moved the corrected value by 0.01 eV (1%). It also keeps the difference between RPA+rSE in plane waves and in Gaussians, which was 0.02 eV (2%) on average and 0.09 eV at most.", "the functionals": "Against 14 measured energies of small molecules on hydroxylated silica, r²SCAN+rVV10 failed our check. It missed them by 0.51 eV on average (95% of their mean), mostly binding too strongly, and changes between like cases by 0.30 eV (326%). The other methods' errors in the energies were 83% in rev-vdW-DF2, 78% in RPBE-D3, 101% in HSE06-D3 and 93% in ωB97M-V. All but one of those cases set a powder against the best site of a small patch of glass, which has deep hollows and strained Si. They leave out additions across a Si–O bond, by a rule made after the first results. On quartz, the one crystal, r²SCAN+rVV10's error was 5%. In 76 adsorptions of molecules on silicon and, less often, its oxide and nitride, mostly weak ones, the mean differences from our values corrected to CCSD(T) were 8% (0.05 eV) for r²SCAN+rVV10, 10% for rev-vdW-DF2, 12% for ωB97M-V, 15% for RPBE-D3 and 17% for HSE06-D3. In 70 random cases, two searches that were at least as thorough as this one differed by over 0.05 eV in five (by up to 1.2 eV, or about 50%), and in a sixth only one of them found a minimum with the molecule whole. So a lower structure is missed in a few per cent or more. In 25 cases, 1.3 to 2 times the area moved the energy by 0.02 eV on average (1%), and 0.19 at most. In 27 cases on nine crystalline faces, a slab half as thick again moved it by 0.01 eV on average (1%) and 0.08 at most, but on rutile TiO₂(110) the thickness moved it by up to 0.3 eV (12%)."}, "adsorption_energy_eV": {"CCSD(T)-corrected": -0.63, "RPA+rSE": -0.66, "RPA": -0.53, "r²SCAN+rVV10": -0.73, "rev-vdW-DF2": -0.64, "RPBE-D3": -0.51, "HSE06-D3": -0.7, "ωB97M-V": -0.67}, "agreement": "All the methods agree on the sign.", "by_how_much_each_binds_more_than_that_CCSD(T)_value_percent": {"RPA+rSE": 5, "RPA": -16, "r²SCAN+rVV10": 16, "rev-vdW-DF2": 2, "RPBE-D3": -19, "HSE06-D3": 11, "ωB97M-V": 6}, "parts_of_RPA+rSE_eV": {"without_correlation": 0.08, "RPA_correlation": -0.61, "single_excitations": -0.13}, "the_cluster": {"adsorption_energy_on_it_alone_eV": {"r²SCAN+rVV10": -0.68, "ωB97M-V": -0.62, "Hartree–Fock": -0.19, "MP2": -0.59, "RPA": -0.5, "RPA+rSE": -0.62, "CCSD(T)": -0.59}, "the_slab's_CCSD(T)_value_with_r²SCAN+rVV10_in_place_of_RPA+rSE_eV": -0.64, "whole_counterpoise_correction_of_extrapolated_MP2_eV": 0.019, "largest_T1_diagnostic": 0.015, "structure": {"about": "In Å, with z along the outward normal. The cluster's last 11 H are its caps.", "adsorbate": ["C 0.00 0.00 0.00", "C -1.27 0.08 -0.78", "O -1.56 1.03 -1.50", "O -2.04 -0.97 -0.65", "H -0.20 -0.35 1.01", "H 0.50 0.96 0.01", "H 0.65 -0.74 -0.48", "H -2.79 -0.95 -1.31"], "cluster": ["Si -1.10 0.07 -5.68", "O -0.06 1.17 -5.11", "O -1.57 -0.78 -4.38", "O -2.47 3.90 -4.42", "Si -2.74 -1.80 -3.94", "Si -3.79 3.08 -3.97", "Si 1.84 -3.30 -3.94", "Si 0.97 1.49 -3.90", "O -3.66 -1.26 -2.70", "O 0.89 -2.40 -2.94", "O 0.26 2.47 -2.80", "H -4.59 -1.07 -2.88", "H -0.06 -2.61 -3.00", "H -0.41 2.05 -2.23", "O -3.44 1.64 -3.38", "O 1.64 0.20 -3.18", "O 0.78 5.06 -3.18", "O -1.87 -3.06 -3.40", "H -2.83 1.45 -2.64", "H 1.25 -0.70 -3.12", "H 0.42 4.16 -2.98", "H -2.30 -3.90 -3.11", "H -0.42 -0.78 -6.69", "H -2.27 0.69 -6.33", "H -2.20 4.42 -5.18", "H -3.63 -2.01 -5.11", "H -4.64 2.87 -5.17", "H -4.54 3.96 -3.03", "H 1.00 -3.64 -5.12", "H 2.97 -2.46 -4.38", "H 2.52 -4.43 -3.26", "H 2.12 2.25 -4.44", "H 0.31 5.77 -3.62"]}}, "run_times": ["r²SCAN+rVV10 and ωB97M-V on capped clusters or the free adsorbate, in a quadruple-zeta basis, in the DFT code (41 atoms): 12 s on one H100.", "r²SCAN+rVV10 and ωB97M-V on capped clusters or the free adsorbate, in a quadruple-zeta basis, in the DFT code (8 atoms): 4 s on 16 vCPUs (AMD EPYC).", "MP2 on capped clusters or the adsorbate, in triple- and quadruple-zeta bases, in the DFT code (41 atoms): 88 s on one H100.", "MP2 on capped clusters or the adsorbate, in triple- and quadruple-zeta bases, in the DFT code (8 atoms): 4 s on 16 vCPUs (AMD EPYC).", "the RPA on PBEsol's orbitals, for capped clusters or the adsorbate, in triple- and quadruple-zeta bases, in the DFT code (41 atoms): 105 s on one H200.", "the RPA on PBEsol's orbitals, for capped clusters or the adsorbate, in triple- and quadruple-zeta bases, in the DFT code (8 atoms): 7 s on 16 vCPUs (AMD EPYC).", "CCSD(T) on capped clusters or the free adsorbate, in a triple-zeta basis, in the DFT code (41 atoms): 38 s on one H100.", "CCSD(T) on capped clusters or the free adsorbate, in a triple-zeta basis, in the DFT code (8 atoms): 6 s on 16 vCPUs (AMD EPYC).", "the RPA on PBEsol's orbitals, in the DFT code, 2 runs (147 to 155 atoms): 76 to 77 s each on one H100.", "the RPA on PBEsol's orbitals, for the free adsorbate, in the DFT code (8 atoms): 24 s on one H100."]}